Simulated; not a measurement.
{"formula": "Nb2MoTe6", "space_group": "C2/m", "property": "plasma frequency and Fermi velocity", "method": {"name": "r²SCAN+rVV10", "program": "The DFT code and BoltzTraP2 26.3.1", "known_error": "In our tests on 28 metals, its plasma frequencies missed the measured ones by 13% in the median and were mostly too high, most of all in the magnets Fe and FeSn, at 1.7 and 2.6 times the measured."}, "notes": ["BoltzTraP2 interpolated the bands from 5096 irreducible k-points. The sums over the Fermi surface are at 300 K, without spin–orbit coupling. The plasma frequency is Drude's, unscreened. All electrons are taken to have one mean free path λ, which isn't calculated. Correlations that make electrons heavier are left out."], "caution": "Some of these results are doubtful; see the notes after them.", "values": {"plasma_frequency_eV": 1.47, "rms_fermi_velocity_1e5_m_per_s": 2.72, "resistivity_times_mean_free_path_1e-16_ohm_m2": 67.4, "lowest_plasma_frequency_eV": 0.9, "highest_plasma_frequency_eV": 2.03, "resistivity_times_mean_free_path_along_best_axis_1e-16_ohm_m2": 38.4, "resistivity_times_mean_free_path_along_worst_axis_1e-16_ohm_m2": 137}, "structure": {"cell": {"a": 17.654, "b": 3.636, "c": 8.128, "beta": 111.76}, "sites": [["Nb", "4i", 0.3572, 0, 0.7248], ["Mo", "2a", 0, 0, 0], ["Te", "4i", 0.167, 0, 0.0491], ["Te", "4i", 0.1779, 0, 0.5618], ["Te", "4i", 0.489, 0, 0.252]], "relaxed_in": "r²SCAN+rVV10", "starting_structure": "a calculated one from the Alexandria database"}, "ground_state": {"method": "r²SCAN+rVV10", "program": "dft", "energy_above_hull_meV_per_atom": 33, "magnetic_order": "none"}, "notes_on_the_results": {"notes": ["The plasma frequency is 2.03 eV along b, 1.23 along a and 0.90 normal to the ab plane, with a root mean square of 1.47. On their own k-mesh, these sums have 0.30 states per eV and atom at the Fermi level.", "The resistivity times λ is 38.4 × 10⁻¹⁶ Ω m² along b, 89.2 at 7° from a and 137 at 7° from the normal to the ab plane, with a harmonic mean of 67.4.", "In this method it has few carriers, whose number rests on a slight overlap of the bands, so these figures are only rough."]}, "run_times": {"this_property": ["r²SCAN+rVV10 single point with band energies, 12 runs (9 atoms, 192 k-points): from 12 s (bands at 112 k-points) to 51 s (bands at 1,699 k-points) on 16 vCPUs (AMD EPYC), summing to 5.5 min.", "BoltzTraP2, band interpolation and Boltzmann transport, 4 runs (9 atoms, 5 bands): from 2 s (112 irreducible k-points) to 14 s (1,796 irreducible k-points) on 4 vCPUs (AMD EPYC), summing to 22 s.", "BoltzTraP2, band interpolation and Boltzmann transport (9 atoms, 5 bands, 5,096 irreducible k-points): 2.2 min on 32 vCPUs (AMD EPYC).", "Together these used 2.6 vCPU-hours."]}}